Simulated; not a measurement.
{"formula": "CsBiCdBr6", "space_group": "P312", "property": "effective masses", "method": {"name": "r²SCAN+rVV10 without spin–orbit coupling or phonons, as the bare bands' conductivity masses, averaged over each edge's carriers at 300 K", "program": "The DFT code and BoltzTraP2 26.3.1"}, "notes": ["A carrier's mass is the harmonic mean over directions.", "The distance to the next band is the least at one k-point, among the states within 0.1 eV of the edge.", "A density-of-states mass gives the effective density of states at 300 K, and can lie under the conductivity mass where a band isn't parabolic.", "Spin–orbit coupling on its heavy atoms can change the masses markedly.", "Coordinates of k are in the reciprocal axes of the conventional cell.", "The remaining notes are on the crystal's structure and ground state.", "Without spin–orbit coupling, the gap in r²SCAN+rVV10 of a compound of Pb, Bi or Po can be far wider than the real one, as it is in PbTe and Bi₂Te₃.", "With spin–orbit coupling a gap in r²SCAN+rVV10 is usually too narrow, so it needn't be nearer the real one than the gap without."], "caution": "Some of these results are doubtful; see the notes after them.", "structure": {"cell": {"a": 7.261, "c": 7.94}, "sites": [["Cs", "1a", 0, 0, 0], ["Bi", "1d", "1/3", "2/3", 0.5], ["Cd", "1f", "2/3", "1/3", 0.5], ["Br", "6l", 0.3758, 0.0096, 0.7069]], "relaxed_in": "r²SCAN+rVV10", "starting_structure": "a calculated one from the Alexandria database"}, "values": {"electron_mass_mₑ": 1.4, "electron_masses_by_direction_mₑ": {"in the ab plane": 1.3, "along c": 1.6}, "electron_density_of_states_mass_mₑ": 2.0, "effective_density_of_conduction_states_at_300_K_per_cm3": 7.3e+19, "conduction_bottom_at": "near k = (0.33, 0.33, 0.24)", "distance_to_the_next_conduction_band_eV": 0.28, "hole_mass_mₑ": 26, "hole_masses_by_direction_mₑ": {"in the ab plane": 25, "along c": 30}, "hole_density_of_states_mass_mₑ": 19, "effective_density_of_valence_states_at_300_K_per_cm3": 2e+21, "valence_top_at": "H", "distance_to_the_next_valence_band_eV": 0.2}, "ground_state": {"method": "r²SCAN+rVV10", "program": "dft", "energy_above_hull_meV_per_atom": 46, "magnetic_order": "none"}, "notes_on_the_results": {"on_the_method": {"known_error": "We have no test on bands as narrow as its holes', whose masses depend strongly on the functional, and whose real carriers often hop as small polarons."}}, "run_times": {"this_property": ["r²SCAN+rVV10 single point with band energies, 2 runs (9 atoms, 48 k-points): 20 s (bands at 2 k-points) and 24 s (bands at 33 k-points) on 4 vCPUs (Intel Xeon).", "r²SCAN+rVV10 single point with band energies, 4 runs (9 atoms, 48 k-points): from 15 s (bands at 188 k-points) to 24 s (bands at 84 k-points) on 16 vCPUs, summing to 81 s.", "BoltzTraP2, band interpolation and Boltzmann transport (9 atoms, 8 bands, 269 irreducible k-points): 5 s on 4 vCPUs (Intel Xeon).", "Together these used 25 vCPU-minutes."]}}